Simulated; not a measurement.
{"formula": "MgCu", "space_group": "R-3m", "property": "optical response and colour of a metal", "method": {"name": "r²SCAN", "program": "dft", "known_error": "In our tests on 21 metals, its reflectance near 633 nm missed the measured one by 4 percentage points in the median, but by 19 to 28 in copper, TiN and AuAl₂, and in an earlier test by 38 in VN."}, "notes": ["The spectrum is that of independent particles, without local fields or spin–orbit coupling. The free electrons' damping isn't calculated, but taken as 0.1 eV. The transitions between bands are smeared by 0.1 eV, and their lifetimes, which would smooth peaks and dips, are left out.", "A reflectance is a flat surface's at normal incidence, and the colour is that of its mirror reflection in daylight. They and ε are means over polarisations. The film is free-standing and has that mean ε, and the sunlight is AM1.5G. The sphere is far smaller than the wavelength, and a value for a range is a mean over photon energy.", "r²SCAN puts the filled d bands of Cu too high, so any transitions from them begin too low, in a true metal by some tenths of an eV.", "The lowest plasmon is taken as the first energy at which ε₁ rises through zero with an ε₂ under 2, or under 5 if that zero is sharp. The strongest peak of energy loss can lie far higher. Over 8 eV ε₁ often grazes zero, so the plasmon can be many eV wide, and another zero could have counted. Its energy hasn't been tested against measurement."], "structure": {"cell": {"a": 5.07, "c": 12.636}, "sites": [["Mg", "3a", 0, 0, 0], ["Mg", "6c", 0, 0, 0.3822], ["Cu", "9d", 0.5, 0, 0.5]], "relaxed_in": "r²SCAN", "starting_structure": "a calculated one from the Alexandria database"}, "values": {"unscreened_plasma_energy_of_free_electrons_eV": 7.51, "least_unscreened_plasma_energy_over_polarisations_eV": 7.42, "polarisation_of_plasmon_and_onset": "none, as they are those of the mean ε", "lowest_plasmon_eV": 11.36, "interband_onset_eV": null, "reflectance_percent": {"450 nm": 64, "550 nm": 72, "633 nm": 77, "650 nm": 77}, "permittivity_at_633_nm": {"ε1": -17, "ε2": 13}, "interband_ε2": {"0.5 eV": 64, "0.75 eV": 26, "1 eV": 20, "1.25 eV": 16, "1.5 eV": 13, "2 eV": 11, "3 eV": 8.5, "5 eV": 3.0}, "plasmonic_quality_−ε1/ε2_at_633_nm": 1.3, "colour_CIELAB": {"L*": 88, "a*": 3, "b*": 7, "C*": 7}, "sunlight_absorbed_by_an_opaque_piece_percent": 21, "daylight_through_a_10_nm_film_percent": 33, "width_of_hyperbolic_range_eV": 0.0, "absorption_of_a_small_sphere_in_water_um2_per_um3": {"400 to 700 nm": 19, "700 to 1350 nm": 2.8}, "mean_interband_ε2_from_800_to_2500_nm": 23}, "ground_state": {"method": "r²SCAN", "program": "dft", "energy_above_hull_meV_per_atom": 48, "magnetic_order": "none"}, "notes_on_the_results": {"notes": ["The free electrons' plasma energy is 7.51 eV (7.6 across c and 7.4 along c). With the transitions between bands, the lowest plasmon lies at 11.36 eV, where the mean ε₁ rises through zero and ε₂, with the free electrons' part, is 0.81.", "The mean ε₂ of the transitions between bands is already over 1 at 0.3 eV, the lowest energy that is looked at, so no onset is given. A clear window, in which it stays under 1 just above the plasmon, is looked for only where the plasmon lies under 5 eV.", "At 633 nm, depending on the polarisation, it reflects 76% across c and 81% along c, a contrast of 5 points.", "The absorption of a small sphere of it in water has no strong, clear peak between 0.5 and 5 eV, but rises to 175 μm² per μm³ by 5 eV. The sphere's plasmon needs ε₁ near −3.5 and a small ε₂."]}, "run_times": {"this_property": ["r²SCAN single point with independent-particle optics (6 atoms, 9×9×9 k-mesh, 74 bands, k·p interpolation between the k-points): 51 s on 4 vCPUs (AMD EPYC)."]}}